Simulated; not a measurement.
{"formula": "CaCd3O4", "space_group": "Pm-3m", "property": "relaxed structure and formation energy", "method": {"name": "r²SCAN", "program": "dft", "known_error": "On oxides and halides in our tests, it missed measured formation enthalpies by 0.07 eV per atom and volumes by 1% on average. Its competing phases and elements may have used any of our builds. Put on one zero, their energies agreed within 0.13 meV per atom in nine of ten, but about one magnetic run in fifty ended in another state."}, "notes": ["A learned potential took the relaxation's first steps, and DFT finished it. No distortion of lower symmetry was looked for, except any that an order of spins or orbitals brings, so the crystal may be unstable against one.", "The hull is built from a list of measured and predicted phases of these elements, in the same method. Most of those were relaxed by a learned potential and then loosely by DFT, which in a few left the potential's cell as it was.", "A label such as O1 counts that element's sites, in the structure's order.", "The formation energy is relative to fcc Ca, hcp Cd and O₂ molecules.", "The gap of an oxide of Zn, Cd, In or tetravalent Sn in r²SCAN is often half the real one."], "caution": "Some of these results are doubtful; see the notes after them.", "values": {"formation_energy_eV_per_atom": -1.758, "energy_above_hull_meV_per_atom": 1, "cohesive_energy_eV_per_atom": 3.84, "band_gap_eV": 0.44, "gap_is_direct": false, "least_direct_gap_eV": 1.51, "density_g_per_cm3": 6.95, "volume_Å3_per_atom": 13.17, "magnetic_order": "none", "dimensions_of_bonding": 3, "is_polar": false, "nearest_neighbours_Å": {"Ca–O": 2.36, "Cd–O": 2.36}, "neighbours": {"Ca": "6 O at 2.36 Å [CaO₆ octahedron]", "Cd": "6 O at 2.36 Å [CdO₆ octahedron]", "O1": "6 Cd at 2.36 Å", "O2": "2 Ca at 2.36 Å and 4 Cd at 2.36 Å"}, "shortest_distances_of_other_pairs_Å": {"Ca–Cd": 3.34, "Cd–Cd": 3.34}, "lowest_mixture_of_other_formulas": [{"formula": "CaCd2O3", "space_group": "Immm", "share_of_atoms": 0.5, "formation_energy_eV_per_atom": -1.926, "structure_is_from": "Alexandria"}, {"formula": "CaCd5O6", "space_group": "C2/m", "share_of_atoms": 0.5, "formation_energy_eV_per_atom": -1.593, "structure_is_from": "OQMD"}], "energy_above_that_mixture_meV_per_atom": 1}, "structure": {"cell": {"a": 4.724}, "sites": [["Ca", "1a", 0, 0, 0], ["Cd", "3c", 0, 0.5, 0.5], ["O", "1b", 0.5, 0.5, 0.5], ["O", "3d", 0.5, 0, 0]], "relaxed_in": "r²SCAN", "before_relaxation": {"source": "a calculated one from the Open Quantum Materials Database", "space_group": "Pm-3m", "cell": {"a": 4.748}, "sites": [["Ca", "1a", 0, 0, 0], ["Cd", "3c", 0, 0.5, 0.5], ["O", "1b", 0.5, 0.5, 0.5], ["O", "3d", 0.5, 0, 0]]}}, "notes_on_the_results": {"notes": ["With a gap as narrow as this crystal's, r²SCAN can put the wrong valley lowest, as it does in Ge.", "Through its 6 O, Ca shares edges with 12 Cd, and corners with 6 Ca (Ca–O–Ca 180°). Through its 6 O, Cd shares edges with 4 Ca and 8 Cd, and corners with 6 Cd (Cd–O–Cd 180°).", "Another structure of this formula, one from the Materials Project in space group Cmmm, lies 1 meV per atom above the crystal, which counts as a tie, and has nearly the same volume.", "No moments survive from a start with parallel spins.", "The band gap is indirect, from R to Γ. The least direct gap lies at Γ."]}, "run_times": {"relaxation_and_ground_state": ["The learned potential PET-MAD, first guess at the structure, which DFT may not use (8 atoms): 11 s on 4 vCPUs (Intel Xeon).", "r²SCAN single point, 3 runs (8 atoms): from 4 s (500 k-points) to 8 s (432 k-points) on 4 vCPUs (Intel Xeon), summing to 19 s.", "r²SCAN relaxation (8 atoms, 256 k-points, 2 steps): 9 s on 4 vCPUs (Intel Xeon).", "r²SCAN single point with band energies, 2 runs (8 atoms, 256 k-points): 4 s (bands at 4 k-points) and 6 s (bands at 56 k-points) on 4 vCPUs (Intel Xeon).", "Together these used 3.3 vCPU-minutes."]}}